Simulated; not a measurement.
{"formula": "Y3SiN", "space_group": "Cmcm", "property": "relaxed structure and formation energy", "method": {"name": "r²SCAN", "program": "dft", "known_error": "On compounds other than oxides and halides in our tests, it missed measured formation enthalpies by 0.06 eV per atom and volumes by 1.6% on average. Its competing phases and elements may have used one too. Put on one zero, their energies agreed within 0.13 meV per atom in nine of ten, but about one magnetic run in fifty ended in another state."}, "notes": ["A learned potential took the relaxation's first steps, and DFT finished it. No distortion of lower symmetry was looked for, except any that an order of spins or orbitals brings, so the crystal may be unstable against one.", "The hull is built from a list of measured and predicted phases of these elements, in the same method. Most of those were relaxed by a learned potential and then loosely by DFT, which in a few left the potential's cell as it was.", "In our tests the cohesive energies of 22 transition metals missed by 0.4 eV per atom on average, and a compound carries its elements' errors in proportion.", "The states at the Fermi level are averaged over about 0.1 eV.", "A label such as Y1 counts that element's sites, in the structure's order.", "The formation energy is relative to hcp Y (ferromagnetic in r²SCAN, unlike the real metal; the moments lower it by about 40 meV per atom), diamond Si and N₂ molecules.", "Our list of phases has no other structure of this formula, so none was compared."], "caution": "Some of these results are doubtful; see the notes after them.", "structure": {"cell": {"a": 3.668, "b": 12.237, "c": 9.297}, "sites": [["Y", "4c", 0, 0.0569, 0.25], ["Y", "8f", 0, 0.3722, 0.0524], ["Si", "4c", 0, 0.7454, 0.25], ["N", "4a", 0, 0, 0]], "relaxed_in": "r²SCAN", "before_relaxation": {"source": "a calculated one from the Alexandria database", "space_group": "Cmcm", "cell": {"a": 3.683, "b": 12.236, "c": 9.322}, "sites": [["Y", "4c", 0, 0.0578, 0.25], ["Y", "8f", 0, 0.3724, 0.0536], ["Si", "4c", 0, 0.7448, 0.25], ["N", "4a", 0, 0, 0]]}}, "values": {"formation_energy_eV_per_atom": -1.121, "energy_above_hull_meV_per_atom": 81, "cohesive_energy_eV_per_atom": 5.48, "band_gap_eV": 0.0, "states_at_fermi_level_per_eV_per_atom": 0.52, "unenhanced_sommerfeld_coefficient_mJ_per_K2_per_mol_of_atoms": 1.22, "density_g_per_cm3": 4.91, "volume_Å3_per_atom": 20.87, "magnetic_order": "antiferromagnetic", "kind_of_order_is_decided_in_this_method": true, "net_moment_μB_per_formula_unit": 0.0, "dimensions_of_bonding": 3, "is_polar": false, "nearest_neighbours_Å": {"Y–N": 2.43, "Y–Si": 2.95}, "neighbours": {"Y1": "2 N at 2.43 Å (147° apart), 2 Si at 2.95 Å and 10 Y (4 at 3.44, 4 at 3.47 and 2 at 3.67 Å)", "Y2": "2 N at 2.46 Å (96° apart), 3 Si (2 at 3.02 and 1 at 3.16 Å) and 10 Y at 3.28 to 3.67 Å", "Si": "8 Y (2 at 2.95, 4 at 3.02 and 2 at 3.16 Å)", "N": "6 Y (2 at 2.43 and 4 at 2.46 Å) [NY₆ octahedron, angles 84 to 96°]"}, "shortest_distances_of_other_pairs_Å": {"Si–Si": 3.67}, "lowest_mixture_of_other_formulas": [{"formula": "Y5Si3", "space_group": "P6_3/mcm", "share_of_atoms": 0.533, "formation_energy_eV_per_atom": -0.784, "structure_is_from": "the Materials Project"}, {"formula": "YN", "space_group": "Fm-3m", "share_of_atoms": 0.4, "formation_energy_eV_per_atom": -1.959, "structure_is_from": "the Materials Project"}, {"formula": "Y", "share_of_atoms": 0.067}], "energy_above_that_mixture_meV_per_atom": 81}, "notes_on_the_results": {"notes": ["Only some starts reach its moments, and DFT often gives such a metal moments that the real one lacks, so this one's may not be real."]}, "run_times": {"relaxation_and_ground_state": ["The learned potential PET-MAD, first guess at the structure, which DFT may not use (10 atoms): 12 s on 4 vCPUs (Intel Xeon).", "r²SCAN single point, 9 runs: from 6 s (10 atoms, 160 k-points, light settings) to 78 s (20 atoms, 96 k-points, spin-polarised, light settings) on 4 vCPUs, summing to 4.4 min.", "r²SCAN single point, 4 runs (20 atoms, spin-polarised): from 11 s (80 k-points, light settings) to 36 s (96 k-points, light settings) on 16 vCPUs (AMD EPYC), summing to 97 s.", "r²SCAN relaxation, 3 runs (10 atoms): from 18 s (180 k-points, 6 steps) to 1.9 min (180 k-points, spin-polarised, 8 steps) on 4 vCPUs, summing to 3.7 min.", "r²SCAN relaxation (20 atoms, 96 k-points, spin-polarised, 4 steps): 14 s on 16 vCPUs (AMD EPYC).", "r²SCAN single point with band energies (20 atoms, 216 k-points, bands at 117 k-points, spin-polarised): 5 s on one H100 GPU.", "Together these used 63 vCPU-minutes and 5 s of an H100."]}}